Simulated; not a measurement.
{"formula": "K3Np(PO4)2", "space_group": "P2_1/m", "property": "orbital make-up of the electronic states", "method": {"name": "r²SCAN+U (U = 1 eV on Np), with Löwdin's projections of the states", "program": "dft", "known_error": "We haven't tested it with a U on an f shell, and without a U another choice of orbitals often changes a share by 10 to 60% of itself, and typically moves a centre by 0.1 eV, or by 0.3 for an early metal's d and 0.7 for a metal's p."}, "notes": ["The DFT code projects the states on free atoms' orbitals, made orthogonal by Löwdin's method, and our own script averages over energy, so counts and shares are approximate.", "A shell's centre is the mean energy of the middle 80% of its filled states, over all its element's atoms, and its marks are the means around their 10% and 90% points. Its count includes its share of the bonds, so a formally empty shell has one too.", "What a shell has below the lowest energy that is counted, as in the 2s bands of N, O and F, is left out, so its count can be short.", "Energies are from the valence-band top, and states are counted down to −12 eV, or −17 for K 3p. A shell may have gaps between its marks, so its centre is a mean and needn't be a level. Weight in a distant band can pull a mark far out, and the centre too.", "The U lowers the filled states of the shell that it acts on and raises the empty ones, so these figures depend on its size.", "In reality the 5f states of Np are much changed by spin–orbit coupling and by correlation, which are left out, so their figures are only a rough guide.", "The shares of the highest filled and the lowest empty state are means over any states that are degenerate with them. Those within 0.3 eV can differ, since a flatter band nearby can outweigh that state.", "The rest of the states lies in shells that aren't named, such as most elements' outer s, or in no orbital, as between the atoms. Most metals' empty p shells aren't projected on, so their neighbours' counts and shares take in part of that weight.", "The d shell of Np is wide enough to take in part of the neighbours' states, so its weight in the filled states can be too high.", "The remaining notes are on the crystal's structure and ground state.", "The ground state's moments on neptunium are the spins alone, without the orbital moments that spin–orbit coupling brings. The real moments on neptunium, and their order, may be quite different, or they may vanish.", "With spin–orbit coupling a gap in r²SCAN+U is usually too narrow, so it needn't be nearer the real one than the gap without.", "r²SCAN+U can choose the wrong magnetic order, or give one to a crystal that really has none."], "caution": "The crystal's structure or ground state is in some doubt; see the notes after the results.", "structure": {"cell": {"a": 7.471, "b": 5.628, "c": 9.61, "beta": 90.81}, "sites": [["K", "2e", 0.0101, 0.25, 0.1907], ["K", "2e", 0.2983, 0.25, 0.9158], ["K", "2e", 0.8612, 0.25, 0.5944], ["Np", "2e", 0.5088, 0.25, 0.2928], ["P", "2e", 0.3001, 0.25, 0.5742], ["P", "2e", 0.7376, 0.25, 0.9153], ["O", "2e", 0.2181, 0.25, 0.4254], ["O", "2e", 0.5059, 0.25, 0.5604], ["O", "2e", 0.6823, 0.25, 0.0701], ["O", "2e", 0.9404, 0.25, 0.9005], ["O", "4f", 0.2398, 0.0257, 0.6535], ["O", "4f", 0.3427, 0.5263, 0.1561]], "relaxed_in": "r²SCAN+U (U = 1 eV on Np)", "starting_structure": "a guess, made by putting other elements into another crystal's structure, and relaxing or resizing it with learned potentials"}, "values": {"filled_shells": {"K 3p": {"electrons_per_atom": 6.0, "centre_eV": -13.86, "lower_mark_eV": -14.1, "upper_mark_eV": -13.6}, "Np 6d": {"electrons_per_atom": 1.1, "centre_eV": -5.67, "lower_mark_eV": -8.3, "upper_mark_eV": -3.2}, "Np 5f": {"electrons_per_atom": 4.2, "centre_eV": -0.14, "lower_mark_eV": -1.9, "upper_mark_eV": 0.0}, "P 3p": {"electrons_per_atom": 1.0, "centre_eV": -7.12, "lower_mark_eV": -7.5, "upper_mark_eV": -5.5}, "O 2p": {"electrons_per_atom": 5.0, "centre_eV": -4.78, "lower_mark_eV": -7.8, "upper_mark_eV": -2.8}}, "shares_within_0.3_eV_of_the_valence_band_top_percent": {"Np 5f": 94, "O 2p": 4, "the rest": 1}, "shares_within_0.3_eV_of_the_conduction_band_bottom_percent": {"Np 5f": 93, "Np 6d": 3, "O 2p": 2, "P 3p": 1, "the rest": 2}, "shares_of_the_highest_filled_state_percent": {"Np 5f": 92, "O 2p": 7, "the rest": 1}, "shares_of_the_lowest_empty_state_percent": {"Np 5f": 96, "O 2p": 1, "P 3p": 1, "the rest": 3}, "other_spins_edge_below_the_valence_band_top_eV": 2.43, "other_spins_edge_above_the_conduction_band_bottom_eV": 0.59, "top_and_bottom_have_opposite_spins": false}, "ground_state": {"method": "r²SCAN+U", "program": "dft", "energy_above_hull_meV_per_atom": 0, "magnetic_order": "ferromagnetic", "kind_of_order_is_decided_in_this_method": false}, "notes_on_the_results": {"notes": ["The highest energy at which K 3p holds most of the states is −13.63 eV, and the next band begins 3.70 eV above that.", "The remaining notes are on the crystal's structure and ground state.", "The magnetic order is undecided, since the lowest states are too close to rank with confidence.", "The gap depends on the order: in r²SCAN+U and on the same k-points, another state, with opposed spins and no net moment, has a gap that is 0.08 eV wider.", "The electrons with a U may settle in several states, and this is the lowest that a search found in this cell."]}, "run_times": {"this_property": ["r²SCAN+U single point with density of states (28 atoms, 60 k-points, 480-point k-mesh for the density of states, spin-polarised): 3.2 min on 16 vCPUs (Intel Xeon)."]}}